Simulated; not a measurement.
{"formula": "Rb3Np2O5F2", "space_group": "Cmmm", "property": "magnetic ground state among collinear orders", "method": {"name": "r²SCAN+U (U = 1 eV on Np)", "program": "dft", "known_error": "Our tests don't give its error for the magnetic order of a compound of Np or Pu, and it can choose the wrong order, or give one to a crystal that really has none."}, "notes": ["The moments are spins alone, and a site's is that within a sphere whose radius is about 0.4 of its atom's shortest bond.", "A label such as Np1 counts that element's sites, in the structure's order.", "The values with spin–orbit coupling rest on a further run, with no atom moved and the spins started along c. All the others leave it out. A small change in an actinide's spin doesn't show that the coupling matters little.", "The moments on neptunium are the spins alone, without the orbital moment, which opposes the spin and is usually as large or larger. The real moments on neptunium, and their order, may be quite different, or they may vanish.", "With spin–orbit coupling a gap in r²SCAN+U is usually too narrow, so it needn't be nearer the real one than the gap without.", "With a U, an order of the f orbitals can distort a crystal far more than it really does."], "caution": "Some of these results are doubtful; see the notes after them.", "values": {"magnetic_order": "antiferromagnetic", "kind_of_order_is_decided_in_this_method": false, "net_moment_μB_per_formula_unit": 0.0, "site_moments_μB": {"Np1": [1.81, -1.81], "Np2": [2.57, -2.57], "O3": [0.04, -0.04]}, "with_spin_orbit": {"sizes_of_spin_moments_μB": {"Np": {"from": 1.68, "to": 2.43}}}, "without_it_on_the_same_k_points": {"sizes_of_spin_moments_μB": {"Np": {"from": 1.81, "to": 2.57}}}, "list_of_orders_from_another_structure_or_filling": [{"order": "the ground state's order (spins opposed in all of the Np–Np pairs at 4.32 Å, all at 4.35 Å and half at 8.02 Å)", "energy_meV_per_magnetic_atom": -19.1}, {"order": "spins opposed in all of the Np–Np pairs at 4.32 Å, none at 4.35 Å and half at 8.02 Å", "energy_meV_per_magnetic_atom": -18.1}, {"order": "spins opposed in none of the Np–Np pairs at 4.32 Å, none at 4.35 Å and all at 8.02 Å", "energy_meV_per_magnetic_atom": -0.9}, {"order": "parallel spins", "energy_meV_per_magnetic_atom": 0}]}, "structure": {"cell": {"a": 6.117, "b": 23.516, "c": 6.116}, "sites": [["Rb", "2a", 0, 0, 0], ["Rb", "2c", 0.5, 0, 0.5], ["Rb", "4i", 0, 0.1879, 0], ["Rb", "4j", 0, 0.312, 0.5], ["Np", "4i", 0, 0.4073, 0], ["Np", "4j", 0, 0.0923, 0.5], ["O", "2b", 0.5, 0, 0], ["O", "2d", 0, 0, 0.5], ["O", "16r", 0.2421, 0.4024, 0.2423], ["F", "4i", 0, 0.3064, 0], ["F", "4j", 0, 0.1921, 0.5]], "relaxed_in": "r²SCAN+U (U = 1 eV on Np)", "starting_structure": "a calculated one from the Alexandria database"}, "ground_state": {"method": "r²SCAN+U", "program": "dft", "energy_above_hull_meV_per_atom": 53}, "notes_on_the_results": {"notes": ["By their coarse meshes of k-points, the list's energies can be several meV off.", "The runs in the list of orders had another structure, spin state or filling of the orbitals than the ground state, so their energies don't measure the coupling of its spins.", "The crystal's relaxation began in space group I4/mmm with 12 atoms in the primitive cell, and didn't keep that symmetry.", "The magnetic order is undecided, since the lowest states are too close to rank with confidence. One of them has a net moment of 1.0 μB per formula unit, and the values are for another. Spins are opposed in all of the Np1–Np2 pairs at 4.33 Å and in all of the Np2–Np2 pairs at 4.34 Å. The spins form (110) layers 1.1 to 1.9 Å apart, two up and two down. In the usual tetragonal axes of the undistorted crystal, they are (112) layers. The pairs that O bridges at over 140° are Np–O–Np at 4.33 Å (174 to 180°) and 4.36 Å (180°), all opposed.", "This is the lowest state found from 11 collinear starts. The list's distances and energies, per Np, are from rougher runs with fewer k-points, on the structure to which parallel spins first relaxed. With the two compared states relaxed and with the full k-points, this state lies 3.4 meV per Np below parallel spins. The gap depends on the order: in r²SCAN+U and on the same k-points, another state, with a net moment of 1.0 μB per formula unit, has a gap that is 0.13 eV narrower. The list leaves out further states, from +0.9 up. In the list, the states at −0.9 and 0 are metals.", "Parallel spins gain 160 meV per Np by a distortion that changes the crystal's symmetry, to which an opposed order led, and the comparison allows for that. Much of that gain may come from another filling of the f orbitals, and not from the atoms' moves.", "The electrons with a U may settle in several states, and this is the lowest that a search found in this cell. The orbitals with a U have less symmetry than the starting structure, and the atoms were free to follow. A run that starts from free atoms' orbitals, with high parallel spins, ends instead in a metal. That lies 56 meV per atom above the lowest state that a search of the orbitals finds, with both on a starting guess that a learned potential had relaxed and DFT hadn't."]}}